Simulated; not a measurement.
{"formula": "Ba5Ta4O15", "space_group": "P-3m1", "property": "relaxed structure and ground state", "method": {"name": "BEEF-vdW", "program": "VASP 6.6.1", "in_general": "The crystal is relaxed with density functional theory in VASP, a plane-wave PAW code, using BEEF-vdW, a nonlocal van der Waals functional that was trained on molecules, solids and surfaces, with spin. DFT starts from a learned potential's guess (PET-MAD or PET-OMat) where that lies near the starting structure, and from the starting structure too where the guess goes far. A few collinear magnetic orders are tried wherever a moment survives, and the relaxation keeps the starting symmetry unless such an order lowers it. All this is at 0 K, for perfectly ordered crystals, without zero-point energy, spin–orbit coupling or a Hubbard U. VASP gives the energies, forces and stresses, and our own optimiser moves the atoms and the cell, with the stress corrected for the finite cutoff."}, "structure": {"cell": {"a": 5.86, "c": 11.991}, "sites": [["Ba", "1a", 0, 0, 0], ["Ba", "2d", "1/3", "2/3", 0.2104], ["Ba", "2d", "1/3", "2/3", 0.568], ["Ta", "2c", 0, 0, 0.3135], ["Ta", "2d", "1/3", "2/3", 0.8964], ["O", "3e", 0.5, 0, 0], ["O", "6i", 0.1628, 0.8372, 0.3854], ["O", "6i", 0.1694, 0.8306, 0.8099]], "relaxed_in": "BEEF-vdW", "starting_structure": "a measured one from the Crystallography Open Database", "before_relaxation": {"space_group": "P-3m1", "cell": {"a": 5.789, "c": 11.82}, "sites": [["Ba", "1a", 0, 0, 0], ["Ba", "2d", "1/3", "2/3", 0.2128], ["Ba", "2d", "1/3", "2/3", 0.5696], ["Ta", "2c", 0, 0, 0.3141], ["Ta", "2d", "1/3", "2/3", 0.8971], ["O", "3e", 0.5, 0, 0], ["O", "6i", 0.1641, 0.8359, 0.3841], ["O", "6i", 0.1679, 0.8321, 0.8078]]}}, "values": {"volume_Å3_per_atom": 14.86, "density_g_per_cm3": 7.69, "formation_energy_eV_per_atom": -3.079, "band_gap_eV": 3.24, "least_direct_gap_eV": 3.26, "magnetic_order": "none"}, "measured": ["Measured at 298 K: a = 5.789 Å and c = 11.820 Å (Hojamberdiev et al., Dalton Transactions, 2016; COD 7039792). The relaxed volume is 4.0% larger. In the measured cell, the relaxed fractional coordinates put every atom within 0.03 Å of its measured place."], "notes_on_the_results": {"notes": ["Relaxed Ba₅Ta₄O₁₅: space group P-3m1, 24 atoms in the primitive cell, 14.86 Å³ per atom, 7.69 g/cm³", "Neighbours: Ba1 and Ba2 have 12 O at 2.72 to 3.04 Å [BaO₁₂ cuboctahedron]. Ba3 has 12 O (3 at 2.79, 6 at 2.98 and 3 at 3.34 Å) [BaO₁₂ anticuboctahedron]. Ta1 has 6 O (3 at 1.86 and 3 at 2.27 Å) [TaO₆ octahedron, uneven bonds, angles 82 to 100°]. Ta2 has 6 O (3 at 1.96 and 3 at 2.10 Å) [TaO₆ octahedron, angles 88 to 95°]. O1 has 2 Ta at 2.10 Å (180° apart) and 4 Ba (2 at 2.93 and 2 at 3.04 Å). O2 has 1 Ta at 1.86 Å and 4 Ba (1 at 2.72, 1 at 2.79 and 2 at 2.98 Å). O3 has 2 Ta at 1.96 and 2.27 Å (171° apart) and 4 Ba (1 at 2.86, 2 at 2.94 and 1 at 3.34 Å). The shortest Ba–Ta distance is 3.60 Å and Ba–Ba 3.76 Å.", "Formation energy: −3.079 eV per atom, from bcc Ba (space group Im-3m), bcc Ta (space group Im-3m) and O₂ molecules.", "Magnetism: no moments survive from a start with parallel spins.", "Band gap (BEEF-vdW): 3.24 eV, indirect, from A to Γ. At their nearest, the two edges' k-points lie 0.26 Å⁻¹ apart. The least direct gap is 3.26 eV, at A."]}, "run_times": {"this_calculation": ["VASP, BEEF-vdW single point, 2 runs (24 atoms): 2.0 min (18 k-points, spin-polarised, light settings) and 2.0 min (75 k-points) on 32 vCPUs (Intel Xeon).", "The learned potential PET-OMat, finite-difference Hessian to precondition DFT's relaxation (24 atoms): 8 s on 4 vCPUs (Intel Xeon).", "VASP, BEEF-vdW relaxation (24 atoms, 18 k-points, 4 steps): 3.6 min on 32 vCPUs (Intel Xeon).", "VASP, BEEF-vdW single point with band energies (24 atoms, 36 k-points, bands at 56 k-points): 6.5 min on 32 vCPUs (Intel Xeon).", "Together these used 7.5 vCPU-hours."]}}